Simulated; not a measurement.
{"subject": "A step of wet etching: the Si–N bond of Si(NH₂)(OH)₂–NHSiH₃, attacked in water by OH⁻ with N(CH₃)₄⁺, with 3 further water molecules", "context": "The cluster is a free molecule that stands for one site of silicon nitride, with no lattice to hold it. The etchant is met in concentrated TMAH. Clusters and etchants are crossed systematically, so this needn't be a workable etch, and one step's rate isn't a film's etch rate.", "cluster_smiles": "N[Si:1](O)(O)[NH:2][SiH3]", "etchant_smiles": "[OH-:3].C[N+](C)(C)C", "numbered_atoms": "1 is the centre, 2 leaves it, and 3 or an atom like it attacks. Protons on N, O, S and halogens are free to move, so the names are of the starting forms.", "total_charge": 0, "method": {"search": "A learned potential (OrbMol-v2), with a correction for the solvent that we fitted to DFT, searched at random for the complexes, intermediates and saddles, with protons passing directly or by way of the other molecules. It kept only paths on which the named etchant breaks the named bond, though a water may bind the centre too, and which leave the cluster's other bonds whole. So an attack by another of the molecules, on another bond or on a capping group may be faster. Most of that search ran on a quicker network that we taught to copy the potential, which then refined the lowest. All structures are closed shells, so no path by way of radicals, or of the solid's own electrons and holes, was searched.", "structures_and_vibrations": "B3LYP-D4 in PySCF, in a C-PCM continuum of water with SMD's radii (but at least 2 Å for metals), then converged the lowest candidates, followed each saddle downhill to both its ends by relaxations in short steps, and gave the vibrations, by differences of its forces. Its basis is def2-SVP on H to F, and def2-TZVP on heavier atoms without the main groups' f functions, with diffuse functions on N, chalcogens and halogens. Every structure, vibration and energy here is from DFT or beyond. ", "energies": "Final energies are single points by PySCF, in the def2-TZVPD basis with density fitting, in SMD's continuum of water at 25 °C, with SMD18's radii for Br and I and at least 2 Å for each metal. Elements past Kr have def2's scalar-relativistic core potentials, and there is no other relativity, no spin–orbit coupling and no counterpoise correction. The second continuum is C-PCM, with 1.2 times the van der Waals radii (1.32 Å for H, and at least 2.4 Å for metals) and no surface tensions. The values in a vacuum are on the same structures. There most ions with two or more negative charges don't bind their last electrons, which only the basis holds in. CCSD(T) is a composite estimate of its basis limit in a vacuum, with ωB97M-V's solvation energy added: Hartree–Fock in quadruple zeta, MP2's correlation extrapolated from triple and quadruple zeta (both by PySCF), and Psi4's DLPNO-CCSD(T) less its local MP2 in triple zeta, with its normal cut-offs, but for a tight one on pairs and looser ones on triples. The bases are jun-cc-pV(n+d)Z for H, B to F and Al to Cl, cc-pwCVnZ for the d block, and aug-cc-pwCVnZ less its highest diffuse shell for the heavier p block, with core potentials from Cu on. The d block's outer cores and the heavier p block's d shells are correlated, and other cores are frozen. On 14 small reactions of ours, the local approximation was 0.014 eV (0.6% of their mean size) from canonical CCSD(T) on average, and at most 0.04 eV (3%), and bound every complex a little too weakly.", "charges_and_bond_orders": "Charges, Wiberg's bond orders (both in intrinsic atomic orbitals) and frontier levels are ωB97M-V's in SMD. Atoms are numbered by their lines in that point's own structure, and angles are in degrees.", "free_energies": "A free energy adds to each method's energy the zero-point and thermal terms of a rigid rotor and harmonic oscillator, with Grimme's free-rotor entropy for soft modes, at 1 mol/L. Each state is the lowest arrangement that was found for it, with no symmetry number or entropy of conformers, so values are for one bond. Changes of conformer and of hydrogen bonds, the moves of protons away from an intermediate's centre or within the reactants' and products' complexes, and a metal's uptake of water are all taken to be fast.", "barriers_and_rates": "The barrier is the largest rise in free energy along the path, from the separate reactants, their complex, or any intermediate that is reached before that rise's top. B3LYP-D4, with estimated thermal terms, judges which minima off the path are so reached. But where such a minimum seemed deep enough to raise the barrier, and its way in lay within about 30 kJ/mol of that top, ωB97M-V at 25 °C settles it for all methods. Every method's barrier is along the path that is lowest by ωB97M-V, which needn't be its own lowest. Rates are Eyring's, with no tunnelling or recrossing. The continuum is that of pure water at 25 °C at every temperature, which is a rough stand-in for a hot or concentrated bath, and its own entropy is counted in the energy. Bringing molecules together costs a gas's entropy here, so a barrier from the separate reactants probably grows too fast with temperature, by roughly 15 kJ/mol in 100 K, and these rates give no reliable activation energy."}, "known_errors": "These calculations missed their check against measurements, in every method. On 31 measured rates of molecules in water, ωB97M-V's barriers are 13 kJ/mol (17%) off on average, which is over a hundredfold in rate. It orders 49 of 53 clearly different pairs of molecules' rates rightly, but its differences are about as far off as the measured ones are large. Against 19 etch rates of Si, Ge and their compounds, each taken as one site's barrier, it's 27 kJ/mol (30%) off, and orders only 16 of 21 clear pairs rightly, so it doesn't predict selectivities. Its 22 activation energies are 30 kJ/mol (51%) too low on average. No molecule tested an oxidation, fluoride's attack on Si, or any bond of Si or Ge but Si–O, and nothing tested HfO₂, ZrO₂, a low-k film or any III–V compound but AlN. For Si–N bonds, ωB97M-V's barriers are 38 kJ/mol (40%) too low on average against six etch rates of silicon nitride, and they wrongly make it faster than silica in dilute HF. Water's own path also runs in such a bath, so a barrier above water's doesn't mean that this etchant slows the step. In our own tests, three new searches in place of the one, with an earlier and less thorough way of following them up, moved 102 barriers by 4 kJ/mol (6%) on average, 13 of them by over 10, and by at most 26. Converging and vibrating the structures again in a triple-zeta basis on every atom moved 21 smaller cases' barriers by 1.2 kJ/mol (1.4%) on average, and by at most 4. The forces leave out the grid's response. Adding it, on a finer grid, moved 34 structures' free energies by 0.3 kJ/mol on average (0.4% of a typical barrier), and by at most 3.", "separate_reactants": {"about": "The zero of every level is the cluster alone at 1 mol/L, and the etchant together with its waters at 1 mol/L, each in the continuum. That leaves out the coming together of C₄H₁₂N⁺ and OH⁻ from a dilute bath, whose free energy is +6 kJ/mol by ωB97M-V at 1 mol/L, from three waters round each.", "cluster": {"centre": "Si2", "centre's_charge": 1.86, "centre's_neighbours": [{"atoms": "Si2–N5", "group": "NH(Si), which leaves", "length_ang": 1.712, "bond_order": 0.77, "charge": -1.21, "hydrogen_bonds_accepted": 0}, {"atoms": "Si2–N1", "group": "NH₂", "length_ang": 1.702, "bond_order": 0.82, "charge": -1.06, "hydrogen_bonds_accepted": 0, "angle_from_the_leaving_atom": 106}, {"atoms": "Si2–O3", "group": "OH", "length_ang": 1.654, "bond_order": 0.73, "charge": -0.92, "hydrogen_bonds_accepted": 0, "angle_from_the_leaving_atom": 109}, {"atoms": "Si2–O4", "group": "OH", "length_ang": 1.652, "bond_order": 0.73, "charge": -0.92, "hydrogen_bonds_accepted": 0, "angle_from_the_leaving_atom": 116}], "highest_filled_eV": -9.801, "lowest_empty_eV": 0.714}, "etchant_with_its_waters": {"molecules": "C₄H₁₂N⁺ + OH⁻ + 3 H₂O", "highest_filled_eV": -9.823}}, "mechanism": "associative: the centre takes a new group, and the bond breaks afterwards", "lowest_path_found": [{"point": "the reactants' complex", "molecules": "Si₂H₇N₂O₂⁻ + C₄H₁₂N⁺ + 4 H₂O", "free_energy_at_25_C_kJ_per_mol": {"ωB97M-V": -11.3, "PBE0-D3(BJ)": -14.6, "r²SCAN-D4": -15.5, "LC-ωPBE-D3(BJ)": -8.9, "ωB97M-V in C-PCM": -14.6}, "energy_without_thermal_terms_by_ωB97M-V_kJ_per_mol": -82.3, "centre": "Si2", "centre's_charge": 1.79, "centre's_neighbours": [{"atoms": "Si2–N5", "group": "NH(Si), which leaves", "length_ang": 1.736, "bond_order": 0.7, "charge": -1.21, "hydrogen_bonds_accepted": 0}, {"atoms": "Si2–N1", "group": "NH₂", "length_ang": 1.744, "bond_order": 0.73, "charge": -1.02, "hydrogen_bonds_accepted": 1, "angle_from_the_leaving_atom": 106}, {"atoms": "Si2–O3", "group": "OH", "length_ang": 1.667, "bond_order": 0.71, "charge": -0.94, "hydrogen_bonds_accepted": 0, "angle_from_the_leaving_atom": 104}, {"atoms": "Si2–O4", "group": "O", "length_ang": 1.596, "bond_order": 0.94, "charge": -1.07, "hydrogen_bonds_accepted": 2, "angle_from_the_leaving_atom": 115}], "imaginary_modes_counted_as_real_per_cm": ["16i"]}, {"point": "saddle 1", "what": "Between the two ends of its descents, Si2–O7 forms and H18 moves from O7 to O3.", "unstable_mode_per_cm": "135i", "that_mode_mostly_changes": ["Si2–O7", "O7–H18"], "free_energy_at_25_C_kJ_per_mol": {"ωB97M-V": 38.7, "PBE0-D3(BJ)": 42.3, "r²SCAN-D4": 39.0, "LC-ωPBE-D3(BJ)": 43.2, "ωB97M-V in C-PCM": 33.9}, "energy_without_thermal_terms_by_ωB97M-V_kJ_per_mol": -25.1, "centre": "Si2", "centre's_charge": 1.82, "centre's_neighbours": [{"atoms": "Si2–N5", "group": "NH(Si), which leaves", "length_ang": 1.717, "bond_order": 0.75, "charge": -1.19, "hydrogen_bonds_accepted": 0}, {"atoms": "Si2–N1", "group": "NH₂", "length_ang": 1.74, "bond_order": 0.74, "charge": -1.01, "hydrogen_bonds_accepted": 1, "angle_from_the_leaving_atom": 117}, {"atoms": "Si2–O3", "group": "OH", "length_ang": 1.662, "bond_order": 0.72, "charge": -0.92, "hydrogen_bonds_accepted": 0, "angle_from_the_leaving_atom": 116}, {"atoms": "Si2–O4", "group": "OH", "length_ang": 1.675, "bond_order": 0.69, "charge": -0.92, "hydrogen_bonds_accepted": 0, "angle_from_the_leaving_atom": 99}, {"atoms": "Si2–O7", "group": "OH", "length_ang": 2.543, "bond_order": 0.15, "charge": -0.93, "hydrogen_bonds_accepted": 2, "angle_from_the_leaving_atom": 79}], "other_changing_bonds": [{"atoms": "O7–H18", "length_ang": 2.008, "bond_order": 0.05}]}, {"point": "intermediate 1", "what": "an adduct", "molecules": "Si₂H₉N₂O₃⁻ + C₄H₁₂N⁺ + 3 H₂O", "free_energy_at_25_C_kJ_per_mol": {"ωB97M-V": 10.7, "PBE0-D3(BJ)": 17.8, "r²SCAN-D4": 14.0, "LC-ωPBE-D3(BJ)": 14.7, "ωB97M-V in C-PCM": 6.9}, "energy_without_thermal_terms_by_ωB97M-V_kJ_per_mol": -68.6, "centre": "Si2", "centre's_charge": 1.77, "centre's_neighbours": [{"atoms": "Si2–N5", "group": "NH(Si), which leaves", "length_ang": 1.75, "bond_order": 0.71, "charge": -1.18, "hydrogen_bonds_accepted": 0}, {"atoms": "Si2–N1", "group": "NH₂", "length_ang": 1.773, "bond_order": 0.7, "charge": -1.0, "hydrogen_bonds_accepted": 1, "angle_from_the_leaving_atom": 120}, {"atoms": "Si2–O3", "group": "OH", "length_ang": 1.708, "bond_order": 0.67, "charge": -0.92, "hydrogen_bonds_accepted": 0, "angle_from_the_leaving_atom": 122}, {"atoms": "Si2–O4", "group": "OH", "length_ang": 1.768, "bond_order": 0.55, "charge": -0.95, "hydrogen_bonds_accepted": 0, "angle_from_the_leaving_atom": 89}, {"atoms": "Si2–O7", "group": "OH", "length_ang": 1.837, "bond_order": 0.49, "charge": -0.86, "hydrogen_bonds_accepted": 2, "angle_from_the_leaving_atom": 88}]}, {"point": "saddle 2", "what": "Between the two ends of its descents, H17 moves from O14 to N1 and H19 moves from O4 to O14.", "unstable_mode_per_cm": "1039i", "that_mode_mostly_changes": ["N1–H17", "O14–H17"], "free_energy_at_25_C_kJ_per_mol": {"ωB97M-V": 26.1, "PBE0-D3(BJ)": 25.3, "r²SCAN-D4": 18.1, "LC-ωPBE-D3(BJ)": 27.6, "ωB97M-V in C-PCM": 21.2}, "energy_without_thermal_terms_by_ωB97M-V_kJ_per_mol": -40.1, "centre": "Si2", "centre's_charge": 1.78, "centre's_neighbours": [{"atoms": "Si2–N5", "group": "NH(Si), which leaves", "length_ang": 1.747, "bond_order": 0.74, "charge": -1.18, "hydrogen_bonds_accepted": 0}, {"atoms": "Si2–N1", "group": "NH₂", "length_ang": 1.901, "bond_order": 0.53, "charge": -0.9, "hydrogen_bonds_accepted": 1, "angle_from_the_leaving_atom": 94}, {"atoms": "Si2–O3", "group": "OH", "length_ang": 1.698, "bond_order": 0.67, "charge": -0.93, "hydrogen_bonds_accepted": 0, "angle_from_the_leaving_atom": 121}, {"atoms": "Si2–O4", "group": "OH", "length_ang": 1.705, "bond_order": 0.65, "charge": -0.9, "hydrogen_bonds_accepted": 1, "angle_from_the_leaving_atom": 120}, {"atoms": "Si2–O7", "group": "OH", "length_ang": 1.799, "bond_order": 0.52, "charge": -0.88, "hydrogen_bonds_accepted": 1, "angle_from_the_leaving_atom": 88}], "other_changing_bonds": [{"atoms": "N1–H17", "length_ang": 1.317, "bond_order": 0.42}, {"atoms": "O14–H17", "length_ang": 1.199, "bond_order": 0.45}, {"atoms": "O14–H19", "length_ang": 1.838, "bond_order": 0.09}]}, {"point": "intermediate 2", "what": "an adduct", "molecules": "Si₂H₉N₂O₃⁻ + C₄H₁₂N⁺ + 3 H₂O", "free_energy_at_25_C_kJ_per_mol": {"ωB97M-V": -14.0, "PBE0-D3(BJ)": -8.0, "r²SCAN-D4": -15.9, "LC-ωPBE-D3(BJ)": -10.8, "ωB97M-V in C-PCM": -12.8}, "energy_without_thermal_terms_by_ωB97M-V_kJ_per_mol": -86.7, "centre": "Si2", "centre's_charge": 1.77, "centre's_neighbours": [{"atoms": "Si2–N5", "group": "NH(Si), which leaves", "length_ang": 1.748, "bond_order": 0.72, "charge": -1.18, "hydrogen_bonds_accepted": 0}, {"atoms": "Si2–N1", "group": "NH₃", "length_ang": 2.125, "bond_order": 0.33, "charge": -0.77, "hydrogen_bonds_accepted": 0, "angle_from_the_leaving_atom": 86}, {"atoms": "Si2–O3", "group": "OH", "length_ang": 1.701, "bond_order": 0.66, "charge": -0.94, "hydrogen_bonds_accepted": 0, "angle_from_the_leaving_atom": 117}, {"atoms": "Si2–O4", "group": "O", "length_ang": 1.625, "bond_order": 0.84, "charge": -1.03, "hydrogen_bonds_accepted": 3, "angle_from_the_leaving_atom": 122}, {"atoms": "Si2–O7", "group": "OH", "length_ang": 1.761, "bond_order": 0.57, "charge": -0.94, "hydrogen_bonds_accepted": 0, "angle_from_the_leaving_atom": 92}]}, {"point": "saddle 3", "what": "Between the two ends of its descents, Si2–N5 breaks, H37 moves from O4 to O7 and H41 moves from O7 to N5.", "unstable_mode_per_cm": "1034i", "that_mode_mostly_changes": ["O7–H41", "N5–H41"], "free_energy_at_25_C_kJ_per_mol": {"ωB97M-V": 50.5, "PBE0-D3(BJ)": 44.9, "r²SCAN-D4": 34.2, "LC-ωPBE-D3(BJ)": 51.0, "ωB97M-V in C-PCM": 52.6}, "energy_without_thermal_terms_by_ωB97M-V_kJ_per_mol": -24.4, "centre": "Si2", "centre's_charge": 1.78, "centre's_neighbours": [{"atoms": "Si2–N5", "group": "NH₂(Si), which leaves", "length_ang": 1.968, "bond_order": 0.47, "charge": -1.05, "hydrogen_bonds_accepted": 0}, {"atoms": "Si2–N1", "group": "NH₃", "length_ang": 2.038, "bond_order": 0.37, "charge": -0.75, "hydrogen_bonds_accepted": 0, "angle_from_the_leaving_atom": 173}, {"atoms": "Si2–O3", "group": "OH", "length_ang": 1.696, "bond_order": 0.66, "charge": -0.92, "hydrogen_bonds_accepted": 0, "angle_from_the_leaving_atom": 94}, {"atoms": "Si2–O4", "group": "OH", "length_ang": 1.684, "bond_order": 0.68, "charge": -0.95, "hydrogen_bonds_accepted": 0, "angle_from_the_leaving_atom": 91}, {"atoms": "Si2–O14", "group": "O", "length_ang": 1.597, "bond_order": 0.96, "charge": -1.15, "hydrogen_bonds_accepted": 1, "angle_from_the_leaving_atom": 96}], "other_changing_bonds": [{"atoms": "N5–H41", "length_ang": 1.253, "bond_order": 0.47}, {"atoms": "O7–H41", "length_ang": 1.269, "bond_order": 0.38}], "other_imaginary_modes_counted_as_real_per_cm": ["32i"]}, {"point": "the products' complex", "molecules": "SiH₄NO₃⁻ + C₄H₁₂N⁺ + SiH₅N + 3 H₂O", "free_energy_at_25_C_kJ_per_mol": {"ωB97M-V": -37.2, "PBE0-D3(BJ)": -37.9, "r²SCAN-D4": -42.4, "LC-ωPBE-D3(BJ)": -32.0, "ωB97M-V in C-PCM": -38.1}, "energy_without_thermal_terms_by_ωB97M-V_kJ_per_mol": -103.9, "centre": "Si2", "centre's_charge": 1.83, "centre's_neighbours": [{"atoms": "Si2–N5", "group": "NH₂(Si), which leaves", "length_ang": 3.801, "bond_order": 0, "charge": -1.0, "hydrogen_bonds_accepted": 1}, {"atoms": "Si2–N1", "group": "NH₂", "length_ang": 1.752, "bond_order": 0.7, "charge": -1.02, "hydrogen_bonds_accepted": 1}, {"atoms": "Si2–O3", "group": "OH", "length_ang": 1.654, "bond_order": 0.72, "charge": -0.95, "hydrogen_bonds_accepted": 0}, {"atoms": "Si2–O4", "group": "O", "length_ang": 1.584, "bond_order": 0.97, "charge": -1.09, "hydrogen_bonds_accepted": 2}, {"atoms": "Si2–O7", "group": "OH", "length_ang": 1.673, "bond_order": 0.69, "charge": -0.93, "hydrogen_bonds_accepted": 0}], "imaginary_modes_counted_as_real_per_cm": ["8i"]}], "another_path": {"mechanism": "associative: the centre takes a new group, and the bond breaks afterwards", "points": ["the reactants' complex", "saddle 1", "intermediate 1", {"point": "saddle 4", "what": "Between the two ends of its descents, H38 moves from O13 to N1.", "unstable_mode_per_cm": "926i", "that_mode_mostly_changes": ["N1–H38", "O13–H38"], "free_energy_at_25_C_kJ_per_mol": {"ωB97M-V": 23.3, "PBE0-D3(BJ)": 22.8, "r²SCAN-D4": 15.5, "LC-ωPBE-D3(BJ)": 24.4, "ωB97M-V in C-PCM": 23.1}, "energy_without_thermal_terms_by_ωB97M-V_kJ_per_mol": -51.2, "centre": "Si2", "centre's_charge": 1.79, "centre's_neighbours": [{"atoms": "Si2–N5", "group": "NH(Si), which leaves", "length_ang": 1.754, "bond_order": 0.71, "charge": -1.18, "hydrogen_bonds_accepted": 0}, {"atoms": "Si2–N1", "group": "NH₂", "length_ang": 1.891, "bond_order": 0.54, "charge": -0.9, "hydrogen_bonds_accepted": 1, "angle_from_the_leaving_atom": 90}, {"atoms": "Si2–O3", "group": "OH", "length_ang": 1.705, "bond_order": 0.67, "charge": -0.94, "hydrogen_bonds_accepted": 0, "angle_from_the_leaving_atom": 120}, {"atoms": "Si2–O4", "group": "OH", "length_ang": 1.784, "bond_order": 0.54, "charge": -0.94, "hydrogen_bonds_accepted": 0, "angle_from_the_leaving_atom": 90}, {"atoms": "Si2–O7", "group": "OH", "length_ang": 1.702, "bond_order": 0.66, "charge": -0.89, "hydrogen_bonds_accepted": 1, "angle_from_the_leaving_atom": 122}], "other_changing_bonds": [{"atoms": "N1–H38", "length_ang": 1.343, "bond_order": 0.41}, {"atoms": "O13–H38", "length_ang": 1.181, "bond_order": 0.47}]}, {"point": "intermediate 3", "what": "an adduct", "molecules": "Si₂H₁₀N₂O₃ + C₄H₁₂N⁺ + OH⁻ + 2 H₂O", "free_energy_at_25_C_kJ_per_mol": {"ωB97M-V": 2.1, "PBE0-D3(BJ)": 3.0, "r²SCAN-D4": -3.1, "LC-ωPBE-D3(BJ)": 4.2, "ωB97M-V in C-PCM": -5.9}, "energy_without_thermal_terms_by_ωB97M-V_kJ_per_mol": -80.7, "centre": "Si2", "centre's_charge": 1.8, "centre's_neighbours": [{"atoms": "Si2–N5", "group": "NH(Si), which leaves", "length_ang": 1.741, "bond_order": 0.73, "charge": -1.19, "hydrogen_bonds_accepted": 0}, {"atoms": "Si2–N1", "group": "NH₃", "length_ang": 2.039, "bond_order": 0.38, "charge": -0.76, "hydrogen_bonds_accepted": 0, "angle_from_the_leaving_atom": 88}, {"atoms": "Si2–O3", "group": "OH", "length_ang": 1.692, "bond_order": 0.68, "charge": -0.93, "hydrogen_bonds_accepted": 0, "angle_from_the_leaving_atom": 119}, {"atoms": "Si2–O4", "group": "OH", "length_ang": 1.741, "bond_order": 0.59, "charge": -0.92, "hydrogen_bonds_accepted": 1, "angle_from_the_leaving_atom": 92}, {"atoms": "Si2–O7", "group": "OH", "length_ang": 1.673, "bond_order": 0.72, "charge": -0.96, "hydrogen_bonds_accepted": 0, "angle_from_the_leaving_atom": 122}]}, {"point": "saddle 5", "what": "Between the two ends of its descents, H41 moves from O7 to N5.", "unstable_mode_per_cm": "896i", "that_mode_mostly_changes": ["O7–H41", "N5–H41"], "free_energy_at_25_C_kJ_per_mol": {"ωB97M-V": 51.3, "PBE0-D3(BJ)": 44.6, "r²SCAN-D4": 33.7, "LC-ωPBE-D3(BJ)": 48.5, "ωB97M-V in C-PCM": 51.7}, "energy_without_thermal_terms_by_ωB97M-V_kJ_per_mol": -17.5, "centre": "Si2", "centre's_charge": 1.81, "centre's_neighbours": [{"atoms": "Si2–N5", "group": "NH₂(Si), which leaves", "length_ang": 1.905, "bond_order": 0.52, "charge": -1.05, "hydrogen_bonds_accepted": 0}, {"atoms": "Si2–N1", "group": "NH₃", "length_ang": 2.022, "bond_order": 0.4, "charge": -0.76, "hydrogen_bonds_accepted": 0, "angle_from_the_leaving_atom": 179}, {"atoms": "Si2–O3", "group": "OH", "length_ang": 1.677, "bond_order": 0.69, "charge": -0.9, "hydrogen_bonds_accepted": 0, "angle_from_the_leaving_atom": 90}, {"atoms": "Si2–O4", "group": "OH", "length_ang": 1.665, "bond_order": 0.73, "charge": -0.95, "hydrogen_bonds_accepted": 0, "angle_from_the_leaving_atom": 94}, {"atoms": "Si2–O14", "group": "OH", "length_ang": 1.65, "bond_order": 0.77, "charge": -0.98, "hydrogen_bonds_accepted": 0, "angle_from_the_leaving_atom": 95}], "other_changing_bonds": [{"atoms": "N5–H41", "length_ang": 1.221, "bond_order": 0.51}, {"atoms": "O7–H41", "length_ang": 1.308, "bond_order": 0.35}], "other_imaginary_modes_counted_as_real_per_cm": ["10i"]}, {"point": "intermediate 4", "what": "an adduct", "molecules": "Si₂H₁₁N₂O₃⁺ + C₄H₁₂N⁺ + 2 OH⁻ + H₂O", "free_energy_at_25_C_kJ_per_mol": {"ωB97M-V": 47.7, "PBE0-D3(BJ)": 44.1, "r²SCAN-D4": 34.3, "LC-ωPBE-D3(BJ)": 47.7, "ωB97M-V in C-PCM": 47.8}, "energy_without_thermal_terms_by_ωB97M-V_kJ_per_mol": -36.5, "centre": "Si2", "centre's_charge": 1.81, "centre's_neighbours": [{"atoms": "Si2–N5", "group": "NH₂(Si), which leaves", "length_ang": 1.963, "bond_order": 0.46, "charge": -0.98, "hydrogen_bonds_accepted": 0}, {"atoms": "Si2–N1", "group": "NH₃", "length_ang": 1.993, "bond_order": 0.42, "charge": -0.75, "hydrogen_bonds_accepted": 0, "angle_from_the_leaving_atom": 179}, {"atoms": "Si2–O3", "group": "OH", "length_ang": 1.674, "bond_order": 0.69, "charge": -0.9, "hydrogen_bonds_accepted": 0, "angle_from_the_leaving_atom": 89}, {"atoms": "Si2–O4", "group": "OH", "length_ang": 1.647, "bond_order": 0.76, "charge": -0.97, "hydrogen_bonds_accepted": 0, "angle_from_the_leaving_atom": 93}, {"atoms": "Si2–O14", "group": "OH", "length_ang": 1.649, "bond_order": 0.76, "charge": -0.97, "hydrogen_bonds_accepted": 0, "angle_from_the_leaving_atom": 93}], "imaginary_modes_counted_as_real_per_cm": ["11i"]}, {"point": "saddle 6", "what": "Between the two ends of its descents, H37 moves from O4 to O7.", "unstable_mode_per_cm": "720i", "that_mode_mostly_changes": ["O7–H37", "O4–H37"], "free_energy_at_25_C_kJ_per_mol": {"ωB97M-V": 43.5, "PBE0-D3(BJ)": 39.3, "r²SCAN-D4": 27.7, "LC-ωPBE-D3(BJ)": 43.7, "ωB97M-V in C-PCM": 44.0}, "energy_without_thermal_terms_by_ωB97M-V_kJ_per_mol": -32.4, "note": "By ωB97M-V, with the thermal terms, it lies under a neighbouring minimum, and so is no barrier from that side.", "centre": "Si2", "centre's_charge": 1.8, "centre's_neighbours": [{"atoms": "Si2–N5", "group": "NH₂(Si), which leaves", "length_ang": 1.993, "bond_order": 0.43, "charge": -0.96, "hydrogen_bonds_accepted": 0}, {"atoms": "Si2–N1", "group": "NH₃", "length_ang": 2.003, "bond_order": 0.41, "charge": -0.76, "hydrogen_bonds_accepted": 0, "angle_from_the_leaving_atom": 177}, {"atoms": "Si2–O3", "group": "OH", "length_ang": 1.679, "bond_order": 0.68, "charge": -0.91, "hydrogen_bonds_accepted": 0, "angle_from_the_leaving_atom": 87}, {"atoms": "Si2–O4", "group": "OH", "length_ang": 1.622, "bond_order": 0.84, "charge": -1.04, "hydrogen_bonds_accepted": 0, "angle_from_the_leaving_atom": 94}, {"atoms": "Si2–O14", "group": "OH", "length_ang": 1.656, "bond_order": 0.74, "charge": -0.97, "hydrogen_bonds_accepted": 0, "angle_from_the_leaving_atom": 92}], "other_changing_bonds": [{"atoms": "O4–H37", "length_ang": 1.165, "bond_order": 0.47}, {"atoms": "O7–H37", "length_ang": 1.26, "bond_order": 0.39}]}, {"point": "intermediate 5", "what": "an adduct", "molecules": "Si₂H₁₀N₂O₃ + C₄H₁₂N⁺ + OH⁻ + 2 H₂O", "free_energy_at_25_C_kJ_per_mol": {"ωB97M-V": 40.2, "PBE0-D3(BJ)": 40.8, "r²SCAN-D4": 30.7, "LC-ωPBE-D3(BJ)": 43.1, "ωB97M-V in C-PCM": 46.3}, "energy_without_thermal_terms_by_ωB97M-V_kJ_per_mol": -45.7, "centre": "Si2", "centre's_charge": 1.78, "centre's_neighbours": [{"atoms": "Si2–N5", "group": "NH₂(Si), which leaves", "length_ang": 2.043, "bond_order": 0.38, "charge": -0.95, "hydrogen_bonds_accepted": 0}, {"atoms": "Si2–N1", "group": "NH₃", "length_ang": 2.018, "bond_order": 0.39, "charge": -0.75, "hydrogen_bonds_accepted": 0, "angle_from_the_leaving_atom": 173}, {"atoms": "Si2–O3", "group": "OH", "length_ang": 1.687, "bond_order": 0.67, "charge": -0.91, "hydrogen_bonds_accepted": 0, "angle_from_the_leaving_atom": 86}, {"atoms": "Si2–O4", "group": "O", "length_ang": 1.593, "bond_order": 0.97, "charge": -1.15, "hydrogen_bonds_accepted": 1, "angle_from_the_leaving_atom": 94}, {"atoms": "Si2–O14", "group": "OH", "length_ang": 1.661, "bond_order": 0.72, "charge": -0.98, "hydrogen_bonds_accepted": 0, "angle_from_the_leaving_atom": 90}]}, {"point": "saddle 7", "what": "Between the two ends of its descents, Si2–N5 breaks and H40 moves from O14 to O15.", "unstable_mode_per_cm": "792i", "that_mode_mostly_changes": ["O15–H40", "O14–H40"], "free_energy_at_25_C_kJ_per_mol": {"ωB97M-V": 34.5, "PBE0-D3(BJ)": 34.7, "r²SCAN-D4": 21.6, "LC-ωPBE-D3(BJ)": 37.5, "ωB97M-V in C-PCM": 43.7}, "energy_without_thermal_terms_by_ωB97M-V_kJ_per_mol": -38.6, "note": "By ωB97M-V, with the thermal terms, it lies under a neighbouring minimum, and so is no barrier from that side.", "centre": "Si2", "centre's_charge": 1.77, "centre's_neighbours": [{"atoms": "Si2–N5", "group": "NH₂(Si), which leaves", "length_ang": 2.126, "bond_order": 0.32, "charge": -0.94, "hydrogen_bonds_accepted": 0}, {"atoms": "Si2–N1", "group": "NH₃", "length_ang": 2.017, "bond_order": 0.39, "charge": -0.75, "hydrogen_bonds_accepted": 0, "angle_from_the_leaving_atom": 173}, {"atoms": "Si2–O3", "group": "OH", "length_ang": 1.695, "bond_order": 0.65, "charge": -0.92, "hydrogen_bonds_accepted": 0, "angle_from_the_leaving_atom": 83}, {"atoms": "Si2–O4", "group": "O", "length_ang": 1.597, "bond_order": 0.95, "charge": -1.15, "hydrogen_bonds_accepted": 1, "angle_from_the_leaving_atom": 92}, {"atoms": "Si2–O14", "group": "OH", "length_ang": 1.623, "bond_order": 0.82, "charge": -1.06, "hydrogen_bonds_accepted": 0, "angle_from_the_leaving_atom": 91}], "other_changing_bonds": [{"atoms": "O14–H40", "length_ang": 1.187, "bond_order": 0.45}, {"atoms": "O15–H40", "length_ang": 1.235, "bond_order": 0.41}]}, "the products' complex"]}, "net_reaction": {"about": "That bond's reaction with the neutral reagent, between separate molecules in the continuum with no explicit water, each at 1 mol/L but for water, which is pure. Against eight measured equilibria, ωB97M-V's net reactions are 28 kJ/mol (109%) too favourable for the four in which HF replaces a borate's OH, and 6 (47%) off on average for the rest.", "smiles": "N[Si](O)(O)N[SiH3] + O >> N[SiH3] + N[Si](O)(O)O", "free_energy_at_25_C_kJ_per_mol": {"ωB97M-V": -38.7, "PBE0-D3(BJ)": -35.5, "r²SCAN-D4": -41.0, "LC-ωPBE-D3(BJ)": -34.6, "CCSD(T)": -36.9, "ωB97M-V in C-PCM": -43.2}, "energy_without_thermal_terms_by_ωB97M-V_kJ_per_mol": -22.3}, "other_saddles_or_held_points": {"about": "These are the structures' own B3LYP-D4 energies, with no thermal terms, above the reactants' complex. None is on the paths above.", "list": [{"between": ["intermediate 3", "intermediate 2"], "is_a_saddle": true, "energy_kJ_per_mol": 31.9, "changing_bonds_ang": ["O–H 1.15", "O–H 1.28"]}, {"between": ["the reactants' complex", "intermediate 2"], "is_a_saddle": true, "energy_kJ_per_mol": 70.4, "changing_bonds_ang": ["Si–O 2.36", "O–H 1.03", "O–H 1.03", "O–H 1.54", "O–H 1.52"]}, {"between": ["intermediate 1", "an adduct"], "is_a_saddle": true, "energy_kJ_per_mol": 75.0, "changing_bonds_ang": ["N–H 1.30", "O–H 1.21"]}, {"between": ["intermediate 5", "intermediate 3"], "is_a_saddle": true, "energy_kJ_per_mol": 76.4, "changing_bonds_ang": ["N–H 1.19", "O–H 1.35"]}, {"between": ["the products' complex", "intermediate 1"], "is_a_saddle": true, "energy_kJ_per_mol": 76.8, "changing_bonds_ang": ["Si–N 1.98", "N–H 1.28", "O–H 1.77", "O–H 1.23"]}]}, "starts_in_the_search": 8368, "series": ["Si–NHSiH₃, with NH₂ or OH on the centre, in which what changes is the number of OH groups on the centre", "Si(NH₂)(OH)₂–NHSiH₃ with each etchant"], "structures_ang": {"the separate cluster": ["N 1.125 -1.254 0.279", "Si 0.935 0.319 -0.343", "O 1.594 0.679 -1.817", "O 1.819 1.352 0.594", "N -0.753 0.600 -0.397", "Si -1.995 -0.100 0.591", "H 2.022 -1.561 0.650", "H 0.606 -2.039 -0.111", "H 1.221 0.232 -2.591", "H 1.634 1.355 1.545", "H -1.071 1.319 -1.048", "H -1.664 -0.005 2.036", "H -2.218 -1.538 0.284", "H -3.253 0.641 0.328"], "the reactants' complex": ["N -0.783 0.687 -3.750", "Si -0.994 0.110 -2.118", "O -2.443 -0.705 -2.014", "O -0.890 1.336 -1.101", "N 0.196 -1.133 -1.892", "Si -0.039 -2.822 -1.661", "O 1.810 1.883 -3.645", "C -0.150 -0.898 1.851", "N 1.141 -0.228 2.217", "C 1.679 -0.831 3.479", "C 2.133 -0.419 1.109", "C 0.901 1.237 2.425", "O 1.303 2.739 -1.002", "O -3.452 -0.858 0.561", "O -2.464 1.642 0.919", "H -3.096 2.335 0.681", "H -0.790 -0.023 -4.484", "H -2.829 -0.810 -1.111", "H 1.768 2.234 -2.727", "H 1.170 -0.830 -1.898", "H -0.924 -3.131 -0.507", "H 1.288 -3.444 -1.408", "H -0.643 -3.498 -2.844", "H 0.923 1.451 -3.755", "H 0.040 -1.969 1.722", "H -0.870 -0.730 2.660", "H -0.512 -0.459 0.917", "H 0.939 -0.688 4.275", "H 2.618 -0.326 3.735", "H 1.853 -1.900 3.308", "H 1.727 0.036 0.200", "H 2.284 -1.494 0.959", "H 3.074 0.065 1.397", "H 0.182 1.358 3.244", "H 1.856 1.713 2.679", "H 0.498 1.658 1.499", "H 0.455 2.180 -1.006", "H -3.186 0.074 0.783", "H -4.420 -0.859 0.581", "H -1.390 1.454 -4.040", "H -1.846 1.548 0.112", "H 1.881 2.316 -0.351"], "saddle 1": ["N -1.298 -3.391 -0.426", "Si -0.350 -2.015 0.059", "O -0.715 -1.374 1.549", "O 1.168 -2.677 0.312", "N 0.055 -0.888 -1.171", "Si 1.493 -0.779 -2.116", "O -2.582 -0.844 -0.280", "C 0.160 2.084 2.369", "N 1.407 2.210 1.545", "C 1.035 2.411 0.107", "C 2.207 3.383 2.024", "C 2.222 0.958 1.679", "O -1.325 -3.515 -3.216", "O -2.638 1.737 -0.020", "O -2.964 -1.150 -2.882", "H -2.304 -3.321 -0.280", "H -0.970 -4.289 -0.069", "H -1.563 -0.901 1.448", "H 1.253 -3.359 0.991", "H -0.729 -0.335 -1.510", "H 1.293 0.311 -3.106", "H 2.692 -0.456 -1.303", "H 1.801 -2.030 -2.864", "H -3.339 -1.284 0.133", "H -0.426 3.003 2.254", "H -0.408 1.220 2.008", "H 0.449 1.942 3.417", "H 1.957 2.502 -0.480", "H 0.456 1.543 -0.225", "H 0.438 3.326 0.026", "H 1.596 4.287 1.918", "H 3.113 3.460 1.410", "H 2.470 3.220 3.075", "H 3.126 1.067 1.070", "H 2.483 0.825 2.735", "H 1.622 0.114 1.323", "H -0.435 -3.310 -3.539", "H -1.245 -3.502 -2.219", "H -3.316 2.053 -0.633", "H -2.649 0.721 -0.119", "H -2.830 -1.036 -1.888", "H -2.410 -1.924 -3.108"], "intermediate 1": ["N -1.385 -3.388 -0.462", "Si -0.561 -1.887 -0.003", "O -0.402 -1.548 1.664", "O 1.024 -2.672 0.000", "N 0.024 -0.799 -1.242", "Si 1.541 -0.841 -2.041", "O -2.157 -0.981 -0.068", "C 0.016 2.078 2.189", "N 1.349 2.225 1.519", "C 1.145 2.506 0.060", "C 2.103 3.358 2.147", "C 2.130 0.954 1.676", "O -1.551 -3.397 -3.222", "O -2.489 1.681 -0.331", "O -3.237 -1.173 -2.605", "H -2.379 -3.470 -0.249", "H -0.916 -4.255 -0.205", "H -1.126 -1.011 2.013", "H 1.234 -3.124 0.827", "H -0.650 -0.142 -1.627", "H 1.512 0.239 -3.071", "H 2.715 -0.560 -1.173", "H 1.830 -2.108 -2.769", "H -2.833 -1.328 0.530", "H -0.541 3.014 2.064", "H -0.520 1.249 1.717", "H 0.183 1.870 3.252", "H 2.128 2.609 -0.415", "H 0.595 1.665 -0.378", "H 0.571 3.434 -0.039", "H 1.518 4.276 2.022", "H 3.073 3.450 1.646", "H 2.242 3.135 3.212", "H 3.100 1.079 1.180", "H 2.269 0.763 2.747", "H 1.564 0.140 1.214", "H -0.702 -3.089 -3.573", "H -1.425 -3.416 -2.222", "H -3.059 1.754 -1.110", "H -2.348 0.702 -0.219", "H -2.882 -1.079 -1.687", "H -2.707 -1.912 -2.970"], "saddle 2": ["N 2.626 0.762 -1.968", "Si 1.592 1.165 -0.424", "O 2.019 -0.371 0.160", "O 0.195 1.308 -1.392", "N 2.538 2.579 -0.027", "Si 2.209 3.639 1.288", "O 0.597 1.483 1.040", "C -1.152 -1.672 1.398", "N -1.811 -2.215 0.165", "C -2.235 -3.632 0.406", "C -3.012 -1.382 -0.165", "C -0.843 -2.168 -0.980", "O 0.843 0.417 3.472", "O 0.980 -0.166 -3.611", "O -2.079 2.173 -0.289", "H 3.446 0.192 -1.755", "H 1.845 0.182 -2.856", "H 1.572 -0.587 0.989", "H 0.272 0.878 -2.275", "H 3.346 2.810 -0.602", "H 2.368 3.047 2.643", "H 3.225 4.733 1.200", "H 0.882 4.310 1.240", "H 2.979 1.599 -2.438", "H -0.282 -2.296 1.631", "H -0.835 -0.643 1.199", "H -1.876 -1.702 2.221", "H -2.938 -3.647 1.247", "H -2.717 -4.011 -0.502", "H -1.344 -4.226 0.642", "H -2.684 -0.349 -0.327", "H -3.476 -1.784 -1.074", "H -3.712 -1.433 0.676", "H -1.339 -2.570 -1.871", "H 0.032 -2.775 -0.721", "H -0.547 -1.127 -1.141", "H -1.296 1.866 -0.817", "H -0.318 1.754 0.867", "H 0.758 0.836 2.571", "H 0.754 -1.077 -3.372", "H 1.494 0.965 3.933", "H -2.077 3.137 -0.380"], "intermediate 2": ["N 3.020 -0.017 -1.742", "Si 1.895 1.193 -0.405", "O 3.068 2.338 -0.862", "O 0.611 0.962 -1.373", "N 2.337 0.039 0.831", "Si 2.133 0.292 2.519", "O 1.183 2.289 0.775", "C -3.070 -2.287 1.732", "N -2.154 -1.315 1.052", "C -2.151 -0.020 1.807", "C -0.763 -1.875 1.018", "C -2.632 -1.075 -0.348", "O 0.898 1.879 -3.836", "O 0.103 -1.349 -2.502", "O -1.565 2.332 -0.978", "H 2.642 -0.963 -1.818", "H 2.979 0.388 -2.679", "H 2.907 3.185 -0.423", "H 0.311 -0.463 -2.060", "H 2.829 -0.815 0.577", "H 0.725 0.415 2.974", "H 2.692 -0.916 3.197", "H 2.875 1.462 3.065", "H 4.009 -0.100 -1.494", "H -2.706 -2.454 2.753", "H -4.079 -1.860 1.750", "H -3.062 -3.226 1.166", "H -1.814 -0.216 2.832", "H -1.465 0.672 1.308", "H -3.170 0.385 1.808", "H -0.779 -2.810 0.447", "H -0.101 -1.144 0.540", "H -0.439 -2.061 2.048", "H -1.955 -0.362 -0.828", "H -3.648 -0.668 -0.303", "H -2.624 -2.030 -0.886", "H -0.710 1.805 -1.133", "H 0.216 2.258 0.769", "H 0.809 1.554 -2.887", "H 0.611 -1.337 -3.325", "H 1.407 2.699 -3.769", "H -1.373 3.219 -1.313"], "saddle 3": ["N 2.089 -2.071 0.322", "Si 1.038 -1.409 -1.293", "O 1.706 -2.773 -2.048", "O -0.309 -1.726 -0.331", "N -0.124 -0.961 -2.817", "Si -0.776 -2.177 -3.900", "O -2.078 -0.020 -1.548", "C 0.744 1.448 1.736", "N -0.315 1.013 2.705", "C -0.028 -0.383 3.168", "C -1.653 1.049 2.031", "C -0.324 1.938 3.884", "O -1.338 2.576 -1.400", "O 1.819 -0.016 -1.276", "O 1.222 2.170 -2.414", "H 1.956 -1.440 1.114", "H 3.091 -2.093 0.122", "H 1.699 -2.781 -3.014", "H 1.888 2.802 -2.107", "H -1.675 1.641 -1.444", "H -1.534 -3.161 -3.093", "H 0.303 -2.886 -4.638", "H -1.684 -1.552 -4.896", "H 1.823 -3.009 0.636", "H 0.750 0.760 0.884", "H 0.511 2.465 1.401", "H 1.712 1.427 2.250", "H -0.800 -0.676 3.889", "H -0.047 -1.047 2.298", "H 0.962 -0.397 3.640", "H -1.854 2.078 1.711", "H -1.622 0.382 1.163", "H -2.413 0.714 2.747", "H -1.108 1.611 4.578", "H 0.658 1.894 4.369", "H -0.529 2.954 3.528", "H -1.117 -1.247 -0.624", "H 0.335 -0.213 -3.345", "H -2.904 -0.223 -2.010", "H 1.466 1.269 -1.956", "H -1.119 -0.434 -2.268", "H -0.420 2.504 -1.751"], "the products' complex": ["N 0.881 3.587 0.022", "Si -0.436 2.432 -0.018", "O -0.025 1.356 -1.204", "O -0.698 1.846 1.430", "N 2.314 -0.093 -0.730", "Si 3.124 -0.468 -2.220", "O -1.850 3.127 -0.580", "C -0.615 -1.710 0.982", "N -1.414 -2.239 -0.172", "C -0.565 -2.250 -1.408", "C -2.607 -1.358 -0.396", "C -1.870 -3.633 0.133", "O -3.008 0.992 2.297", "O 3.167 2.305 0.960", "O 1.420 0.902 2.742", "H 1.135 3.994 -0.880", "H 0.760 4.356 0.683", "H 0.803 0.822 -1.048", "H 0.605 1.242 2.269", "H 2.792 0.570 -0.111", "H 3.419 0.816 -2.902", "H 4.402 -1.217 -2.066", "H 2.210 -1.288 -3.050", "H -1.820 3.508 -1.469", "H 0.265 -2.349 1.117", "H -0.315 -0.682 0.757", "H -1.246 -1.730 1.878", "H -1.160 -2.660 -2.233", "H 0.315 -2.876 -1.221", "H -0.262 -1.222 -1.629", "H -3.173 -1.750 -1.248", "H -3.221 -1.368 0.512", "H -2.253 -0.343 -0.604", "H -2.486 -3.607 1.040", "H -2.458 -4.001 -0.717", "H -0.986 -4.263 0.288", "H -2.124 1.335 1.946", "H -3.330 1.692 2.882", "H 3.787 2.973 1.285", "H 2.376 2.816 0.612", "H 2.149 1.324 2.244", "H 1.997 -0.889 -0.173"], "saddle 4": ["N -3.134 0.297 -0.662", "Si -1.625 0.537 -1.776", "O -2.648 1.122 -3.008", "O -0.227 0.777 -2.857", "N -1.270 -1.178 -1.680", "Si -0.137 -2.016 -2.664", "O -0.960 1.657 -0.680", "C 2.967 -1.125 2.375", "N 1.933 -0.640 1.405", "C 1.178 0.508 2.005", "C 2.602 -0.188 0.142", "C 0.978 -1.752 1.092", "O -2.618 -0.494 1.676", "O -1.932 2.059 1.947", "O 1.333 3.072 -0.740", "H -3.806 -0.339 -1.099", "H -3.648 1.172 -0.529", "H -2.142 1.389 -3.789", "H 0.602 0.935 -2.386", "H -1.868 -1.764 -1.100", "H -0.267 -3.465 -2.325", "H -0.379 -1.905 -4.129", "H 1.285 -1.660 -2.424", "H -1.402 1.806 0.183", "H 3.655 -0.299 2.592", "H 3.508 -1.962 1.918", "H 2.460 -1.450 3.290", "H 0.685 0.161 2.920", "H 0.437 0.850 1.277", "H 1.889 1.311 2.233", "H 1.832 0.163 -0.552", "H 3.294 0.626 0.388", "H 3.145 -1.038 -0.287", "H 1.543 -2.585 0.656", "H 0.233 -1.382 0.378", "H 0.493 -2.066 2.024", "H -1.805 -1.019 1.641", "H -2.851 -0.172 0.564", "H -2.200 1.091 1.971", "H -2.763 2.551 2.024", "H 0.484 2.557 -0.744", "H 1.144 3.859 -1.271"], "intermediate 3": ["N -1.613 -2.633 1.269", "Si -1.328 -0.632 1.541", "O -2.067 -0.923 3.034", "O -1.103 1.076 1.789", "N -2.339 -0.364 0.150", "Si -2.694 1.198 -0.486", "O 0.296 -1.014 1.402", "C 1.939 -0.451 -3.888", "N 1.301 -0.511 -2.534", "C 2.033 -1.502 -1.679", "C 1.363 0.842 -1.891", "C -0.130 -0.933 -2.671", "O 1.561 1.270 1.776", "O 1.642 2.480 4.049", "O -1.164 2.403 4.191", "H -1.253 -2.951 0.365", "H -2.596 -2.913 1.319", "H -2.104 -0.130 3.587", "H -0.140 1.327 1.717", "H 1.666 2.006 3.136", "H -1.511 1.962 -0.956", "H -3.472 2.081 0.423", "H -3.552 0.968 -1.687", "H -1.117 -3.166 1.987", "H 1.883 -1.446 -4.344", "H 2.985 -0.144 -3.767", "H 1.395 0.280 -4.498", "H 1.553 -1.527 -0.694", "H 1.977 -2.484 -2.161", "H 3.077 -1.179 -1.589", "H 0.898 0.780 -0.902", "H 0.819 1.553 -2.524", "H 2.415 1.136 -1.801", "H -0.648 -0.205 -3.307", "H -0.586 -0.955 -1.675", "H -0.156 -1.928 -3.131", "H 2.013 1.692 1.032", "H -2.783 -1.144 -0.330", "H 0.887 -0.206 1.492", "H 2.113 1.892 4.656", "H -1.272 1.931 3.329", "H -0.185 2.463 4.272"], "saddle 5": ["N 0.435 -1.780 2.993", "Si 0.260 -2.021 0.992", "O 0.401 -3.681 1.190", "O -1.245 -1.334 1.185", "N 0.072 -2.257 -0.888", "Si 0.403 -3.807 -1.651", "O -2.283 -1.444 -1.265", "C -2.247 2.229 0.449", "N -0.846 2.542 0.017", "C -0.518 1.764 -1.222", "C 0.109 2.166 1.111", "C -0.724 4.009 -0.267", "O 3.258 1.989 -1.377", "O 1.609 -1.078 0.882", "O 2.269 -0.411 -1.493", "H 0.366 -0.785 3.223", "H 1.336 -2.100 3.359", "H 0.500 -4.052 2.077", "H 2.953 -1.008 -1.828", "H 3.097 2.284 -0.469", "H -0.646 -4.787 -1.296", "H 1.744 -4.339 -1.314", "H 0.359 -3.597 -3.123", "H -0.297 -2.254 3.528", "H -2.470 2.808 1.353", "H -2.930 2.506 -0.362", "H -2.314 1.155 0.655", "H 0.507 2.005 -1.522", "H -0.608 0.698 -0.997", "H -1.227 2.049 -2.008", "H -0.149 2.738 2.009", "H 0.017 1.091 1.297", "H 1.126 2.406 0.782", "H 0.305 4.217 -0.583", "H -1.429 4.268 -1.066", "H -0.964 4.562 0.649", "H -1.785 -1.308 0.346", "H 0.687 -1.550 -1.337", "H -2.866 -2.209 -1.378", "H 1.921 -0.815 -0.069", "H -1.065 -1.911 -1.168", "H 2.875 1.041 -1.416"], "intermediate 4": ["N 0.387 -2.965 0.329", "Si -0.195 -1.721 -1.114", "O -0.447 -3.011 -2.151", "O -1.414 -1.246 -0.114", "N -0.767 -0.517 -2.555", "Si -1.163 -1.132 -4.173", "O -2.584 0.854 -0.970", "C 1.030 1.990 3.689", "N 0.721 1.040 2.572", "C 1.983 0.363 2.125", "C 0.130 1.795 1.418", "C -0.258 0.010 3.047", "O -0.844 2.812 -1.698", "O 1.306 -1.044 -1.031", "O 1.334 1.249 -2.167", "H 0.638 -2.427 1.163", "H 1.215 -3.517 0.081", "H -0.273 -3.911 -1.843", "H 1.920 1.394 -2.923", "H -1.528 2.134 -1.442", "H -2.340 -2.022 -4.106", "H 0.010 -1.812 -4.757", "H -1.502 0.041 -5.019", "H -0.341 -3.625 0.618", "H 0.098 2.474 4.002", "H 1.464 1.421 4.519", "H 1.745 2.737 3.323", "H 1.741 -0.303 1.290", "H 2.692 1.133 1.800", "H 2.392 -0.203 2.970", "H -0.789 2.288 1.757", "H 0.860 2.537 1.075", "H -0.095 1.083 0.618", "H -0.491 -0.658 2.211", "H 0.196 -0.547 3.876", "H -1.166 0.525 3.385", "H -1.964 -0.425 -0.405", "H -0.006 0.211 -2.624", "H -3.516 0.810 -1.227", "H 1.422 -0.132 -1.494", "H -1.577 0.033 -2.163", "H -0.024 2.283 -1.895"], "saddle 6": ["N 1.912 -2.525 0.338", "Si 0.932 -1.607 -1.147", "O 1.384 -2.823 -2.213", "O 1.880 -0.304 -0.954", "N -0.089 -0.793 -2.653", "Si -0.283 -1.658 -4.193", "O 1.213 1.760 -2.035", "C 0.523 1.840 1.525", "N -0.337 1.265 2.610", "C 0.071 -0.154 2.867", "C -1.772 1.299 2.180", "C -0.170 2.071 3.862", "O -1.475 2.199 -1.597", "O -0.449 -1.836 -0.262", "O -2.341 -0.316 -1.136", "H 1.823 -1.970 1.193", "H 2.916 -2.618 0.157", "H 1.917 -3.560 -1.886", "H -3.145 -0.684 -1.531", "H -1.839 1.283 -1.441", "H -0.932 -2.961 -3.948", "H 1.020 -1.803 -4.871", "H -1.176 -0.840 -5.055", "H 1.556 -3.460 0.559", "H 0.400 1.230 0.624", "H 0.203 2.871 1.337", "H 1.566 1.816 1.859", "H -0.560 -0.559 3.666", "H -0.066 -0.725 1.941", "H 1.125 -0.164 3.170", "H -2.057 2.343 2.000", "H -1.874 0.713 1.260", "H -2.385 0.868 2.980", "H -0.807 1.640 4.643", "H 0.884 2.032 4.163", "H -0.469 3.105 3.653", "H 1.607 0.695 -1.486", "H 0.327 0.144 -2.800", "H 1.793 1.995 -2.773", "H -1.268 -1.306 -0.559", "H -1.041 -0.575 -2.246", "H -0.517 2.068 -1.799"], "intermediate 5": ["N 0.365 -2.946 0.387", "Si -0.381 -1.749 -1.056", "O -0.588 -3.087 -2.063", "O -1.573 -1.242 -0.130", "N -0.964 -0.635 -2.666", "Si -0.665 -1.265 -4.303", "O -2.728 1.032 -0.237", "C 1.137 1.870 3.714", "N 0.808 1.042 2.510", "C 2.024 0.276 2.082", "C 0.364 1.933 1.389", "C -0.295 0.083 2.846", "O -1.111 2.842 -1.656", "O 1.114 -1.026 -1.104", "O 1.006 1.325 -2.190", "H 0.612 -2.370 1.196", "H 1.211 -3.461 0.125", "H -0.338 -3.956 -1.723", "H 1.432 1.439 -3.052", "H -1.691 2.210 -1.174", "H -1.660 -2.304 -4.633", "H 0.719 -1.777 -4.374", "H -0.807 -0.146 -5.269", "H -0.319 -3.633 0.719", "H 0.239 2.426 4.010", "H 1.454 1.201 4.522", "H 1.946 2.563 3.451", "H 1.770 -0.305 1.189", "H 2.822 0.993 1.854", "H 2.327 -0.384 2.903", "H -0.532 2.476 1.711", "H 1.175 2.633 1.157", "H 0.139 1.309 0.520", "H -0.554 -0.479 1.940", "H 0.057 -0.588 3.638", "H -1.161 0.661 3.191", "H -2.262 0.111 -0.219", "H -0.427 0.257 -2.556", "H -3.573 0.881 -0.685", "H 1.155 -0.109 -1.547", "H -1.953 -0.404 -2.530", "H -0.294 2.303 -1.885"], "saddle 7": ["N 0.360 -2.926 0.429", "Si -0.407 -1.761 -1.029", "O -0.614 -3.118 -2.023", "O -1.630 -1.276 -0.124", "N -1.173 -0.728 -2.722", "Si -0.521 -1.181 -4.311", "O -2.706 1.027 -0.226", "C 1.227 1.774 3.751", "N 0.802 1.066 2.500", "C 1.965 0.307 1.933", "C 0.325 2.067 1.492", "C -0.311 0.112 2.816", "O -1.069 2.693 -1.768", "O 1.006 -0.972 -1.161", "O 1.204 1.285 -2.019", "H -0.303 -3.623 0.780", "H 0.603 -2.331 1.224", "H -0.288 -3.965 -1.689", "H 1.535 1.242 -2.927", "H -1.646 2.109 -1.223", "H -1.305 -2.321 -4.831", "H 0.909 -1.526 -4.187", "H -0.654 -0.034 -5.245", "H 1.216 -3.423 0.165", "H 0.366 2.323 4.149", "H 1.571 1.026 4.474", "H 2.040 2.466 3.501", "H 1.639 -0.188 1.010", "H 2.772 1.019 1.720", "H 2.293 -0.430 2.674", "H -0.529 2.609 1.915", "H 1.146 2.758 1.270", "H 0.024 1.532 0.587", "H -0.623 -0.381 1.887", "H 0.059 -0.624 3.540", "H -1.144 0.682 3.244", "H -2.268 0.087 -0.209", "H -1.010 0.263 -2.522", "H -3.550 0.906 -0.683", "H 1.092 0.125 -1.607", "H -2.188 -0.857 -2.685", "H -0.214 2.185 -1.870"]}, "run_times": ["search by a learned potential (OrbMol-v2) plus a model of solvation (42 atoms): 1,483 s on 32 vCPUs (Intel Xeon).", "convergence of saddles, with the descents to their ends, by B3LYP-D4 in C-PCM water, in PySCF, 12 runs (42 atoms): 754 to 1,917 s each on 16 vCPUs (AMD EPYC, Intel Xeon).", "relaxation of the lowest candidates by B3LYP-D4 in C-PCM water, in PySCF, 7 runs (42 atoms): 915 to 1,373 s each on 16 vCPUs (AMD EPYC, Intel Xeon).", "vibrations by B3LYP-D4 in C-PCM water, in PySCF, 30 runs (42 atoms): 804 to 1,784 s each on 32 vCPUs (AMD EPYC, Intel Xeon).", "def2-TZVPD single points in PySCF, in four functionals in SMD water, and in ωB97M-V also in C-PCM and a vacuum, 18 runs (42 atoms): 1,318 to 2,020 s each on 8 vCPUs (AMD EPYC, Intel Xeon).", "search by a learned potential (OrbMol-v2) plus a model of solvation, 2 runs (14 to 28 atoms): 58 to 2,044 s each on 16 vCPUs (AMD EPYC).", "relaxation of the lowest candidates by B3LYP-D4 in C-PCM water, in PySCF, 4 runs (3 to 14 atoms): 17 to 165 s each on 4 vCPUs (AMD EPYC).", "vibrations by B3LYP-D4 in C-PCM water, in PySCF, 2 runs (14 to 28 atoms): 113 to 659 s each on 16 vCPUs (AMD EPYC).", "relaxation of the lowest candidates by B3LYP-D4 in C-PCM water, in PySCF (28 atoms): 419 s on 8 vCPUs (AMD EPYC).", "search by a learned potential (OrbMol-v2) plus a model of solvation, 3 runs (3 to 10 atoms): 10 to 237 s each on 4 vCPUs (AMD EPYC).", "vibrations by B3LYP-D4 in C-PCM water, in PySCF, 3 runs (3 to 10 atoms): 7 to 106 s each on 4 vCPUs (AMD EPYC).", "def2-TZVPD single points in PySCF, in four functionals in SMD water, and in ωB97M-V also in C-PCM and a vacuum, 5 runs (3 to 28 atoms): 18 to 758 s each on 4 vCPUs (AMD EPYC)."]}